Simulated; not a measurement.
{"formula": "Cd2UO5", "space_group": "C2/c", "property": "elastic stiffness", "method": {"name": "r²SCAN, from the stresses under strains of about 1% with the atoms relaxed, at 0 K", "program": "dft", "known_error": "In our tests of r²SCAN on semiconductors and insulators without moments, the bulk modulus was typically 6% from the measured one (167 crystals), and the shear modulus 4%, mostly too high (57)."}, "notes": ["The constants are the independent ones, in Voigt's notation, with x along a and y in the plane of a and b.", "The first three moduli are a polycrystal's, as Hill's means of Reuss's and Voigt's bounds, and they give the sound speeds and the Debye temperature. The hydrostatic bulk modulus is a single crystal's, in the limit of zero pressure. The minimum conductivity is Cahill's estimate of what vibrations alone would carry in the same solid fully disordered, at high temperature, and isn't the crystal's.", "An elastically stable crystal can still have unstable vibrations.", "The values leave out spin–orbit coupling.", "The remaining notes are on the crystal's structure and ground state.", "Where empty 5f levels set the gap, that in r²SCAN can be far narrower than a hybrid functional's, and we haven't tested it against measurement.", "With spin–orbit coupling a gap in r²SCAN is usually too narrow, so it needn't be nearer the real one than the gap without."], "structure": {"cell": {"a": 11.642, "b": 5.368, "c": 8.045, "beta": 111.25}, "sites": [["Cd", "8f", 0.1503, 0.4813, 0.2776], ["U", "4a", 0, 0, 0], ["O", "4e", 0, 0.1943, 0.25], ["O", "8f", 0.0906, 0.2954, 0.9681], ["O", "8f", 0.1656, 0.1723, 0.6377]], "relaxed_in": "r²SCAN", "starting_structure": "a calculated one from the Materials Project"}, "values": {"bulk_modulus_GPa": 113, "shear_modulus_GPa": 25.6, "young_modulus_GPa": 71.3, "poisson_ratio": 0.39, "elastically_stable": true, "elastic_constants_GPa": {"C11": 171, "C12": 97.1, "C13": 91.3, "C22": 145, "C23": 99.9, "C33": 131, "C44": 24.6, "C55": 34.4, "C66": 26.0, "C15": 11.6, "C25": 2.9, "C35": -15.3, "C46": 3.2}, "density_g_per_cm3": 7.7, "hydrostatic_bulk_modulus_GPa": 112, "bulk_modulus_bounds_GPa": [112, 114], "shear_modulus_bounds_GPa": [23.5, 27.6], "universal_anisotropy_index": 0.89, "bulk_over_shear_modulus": 4.42, "young_moduli_along_x_y_z_GPa": [87.9, 58.8, 45.6], "linear_compressibilities_along_x_y_z_per_TPa": [1.96, 2.47, 4.5], "longitudinal_sound_speed_km_per_s": 4.37, "transverse_sound_speed_km_per_s": 1.82, "mean_sound_speed_km_per_s": 2.06, "debye_temperature_K": 251, "minimum_lattice_thermal_conductivity_W_per_m_K": 0.75}, "ground_state": {"method": "r²SCAN", "program": "dft", "energy_above_hull_meV_per_atom": 22, "magnetic_order": "none"}, "run_times": {"this_property": ["r²SCAN relaxation in a fixed cell for the elastic constants, 9 runs (16 atoms, 72 k-points): from 20 s (1 step) to 7.3 min (9 steps) on 4 vCPUs, summing to 25 min."]}}